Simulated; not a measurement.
{"series": "a molecule that passivates one dangling bond and frees an H atom (at H106, a dangling bond on Ge, backed by two Si and one Ge) in a stack of SiO₂ on relaxed Si₀.₅Ge₀.₅(001), by the molecule", "what_changes": "the molecule", "about": "These values are gathered from the members' own records, and the series may have further members that aren't given here. A pair of members is compared in the methods that have both. The methods disagree on it if two put it in opposite orders, each by more than any stated margin, and it's otherwise too close to tell if one is within that margin. Signs are counted likewise. A percentage is null where the mean size is within the margin. Agreement between methods doesn't show that they're right.", "quantities": [{"quantity": "the reaction energy, in eV", "methods_and_checks": ["Plane-wave PAW DFT, with waves that fade out about a cutoff of 510 eV and end at 561, the one k-point (¼, ¼, ¼) and 0.01 eV of Gaussian smearing. A learned potential proposed each route, and r²SCAN and HSE06 each relaxed its ends and its elastic band, unless a member's note says otherwise. The other hybrids are single points on HSE06's path, and the other functionals on r²SCAN's. Each member has its own lowest route, so the partner atoms can differ, as well as what the series changes. A route has a start and an end. Each is this route's own local minimum, with the reactants or the products side by side, and their lowest form can lie well under it. A site alone was relaxed once from the clean stack's structure, with no search for lower forms. Against 10 measured activation energies of H₂'s reaction with dangling bonds and of the H's loss, with zero-point terms, HSE06 was 0.35 eV off on average (16% of their size). That missed our marks, but beat predicting no change between like cases. The others' mean misses were: HISS 0.36 eV (17%), r²SCAN 0.39 eV (18%). At the Si and Ge of a channel, its barriers counted from H₂ in the gas were on average 0.33 eV too low (21%), and its energies to free an H atom 0.48 eV too high (18%). Some of the measured barriers count from H₂ dissolved in the oxide, which could move that first error by 0.1 eV (6%) either way. Those are all in Si, SiGe, SiC or SiO₂, and no other material's, passivant's or step's energy was checked."], "members": [{"member": "HCl", "note": "In r²SCAN the H that is given off ends bonded to Ge91 and Ge102, and not as a free atom. In r²SCAN the program warned that an end may lie above its minimum, which would make the barrier from it too low. In r²SCAN the path from the start has to climb at least 0.51 eV out of a well past the top, which is more than its barrier. So no rate is given that way. In r²SCAN the path passes a well of at least 0.55 eV, so it is more than one step, and only one of its tops was climbed. In r²SCAN the path dips at least 0.55 eV under its start on that side of the top, so the barrier from that dip is higher. In r²SCAN the path dips at least 0.15 eV under its end on that side of the top, so the barrier from that dip is higher. The hybrids' values are single points on r²SCAN's path. In r²SCAN another route's end, with the products placed otherwise, lies 0.72 eV under this one's, so the barrier from there is that much higher.", "HSE06": -0.26, "HISS": -0.33, "LC-ωPBE": -0.27, "r²SCAN": -0.35, "r²SCAN+rVV10": -0.32, "RPBE": -0.18}, {"member": "HF", "note": "In HSE06 and r²SCAN the H that is given off ends bonded to Si90, and not as a free atom. In r²SCAN another route's end, with the products placed otherwise, lies 0.38 eV under this one's, so the barrier from there is that much higher.", "HSE06": 0.41, "HISS": 0.48, "LC-ωPBE": 0.45, "r²SCAN": 0.27, "r²SCAN+rVV10": 0.27, "RPBE": 0.32}, {"member": "H₂", "note": "In HSE06 and r²SCAN the H that is given off ends bonded to Si105, and not as a free atom.", "HSE06": 0.16, "HISS": 0.09, "LC-ωPBE": 0.05, "r²SCAN": 0.17, "r²SCAN+rVV10": 0.18, "RPBE": 0.38}, {"member": "H₂O", "note": "In HSE06 and r²SCAN the H that is given off ends bonded to Si90, and not as a free atom. In r²SCAN another route's end, with the products placed otherwise, lies 0.32 eV under this one's, so the barrier from there is that much higher.", "HSE06": 0.62, "HISS": 0.71, "LC-ωPBE": 0.69, "r²SCAN": 0.49, "r²SCAN+rVV10": 0.49, "RPBE": 0.51}, {"member": "H₂S", "note": "In HSE06 and r²SCAN the H that is given off ends bonded to Si90, and not as a free atom. In r²SCAN the top is that of the reactants' approach, and S213–H215 breaks between later images, so no rates are given. An H lies between its bonds at only one of HSE06's and r²SCAN's tops. So r²SCAN's zero-point terms may not suit the hybrids' barriers, and neither the hybrids' rates nor an isotope ratio is given.", "HSE06": 0.33, "HISS": 0.39, "LC-ωPBE": 0.47, "r²SCAN": 0.29, "r²SCAN+rVV10": 0.3, "RPBE": 0.32}], "agreement": {"margin": 0.05, "all methods": {"on_each_member's_sign": {"agree": 4, "disagree": 0, "too_close_to_tell": 1}, "on_each_pair's_order": {"agree": 7, "disagree": 2, "too_close_to_tell": 1}}, "HISS against HSE06": {"on_each_member's_sign": {"agree": 5, "disagree": 0}, "on_each_pair's_order": {"agree": 10, "disagree": 0}, "mean_difference": 0.016, "mean_absolute_difference_as_percent_of_the_mean_size": 20.2, "mean_absolute_difference_in_changes_between_members_as_percent_of_their_mean_size": 22.9}, "LC-ωPBE against HSE06": {"on_each_member's_sign": {"agree": 4, "disagree": 0, "too_close_to_tell": 1}, "on_each_pair's_order": {"agree": 9, "disagree": 0, "too_close_to_tell": 1}, "mean_difference": 0.026, "mean_absolute_difference_as_percent_of_the_mean_size": 20.8, "mean_absolute_difference_in_changes_between_members_as_percent_of_their_mean_size": 28.9}, "r²SCAN against HSE06": {"on_each_member's_sign": {"agree": 5, "disagree": 0}, "on_each_pair's_order": {"agree": 9, "disagree": 0, "too_close_to_tell": 1}, "mean_difference": -0.078, "mean_absolute_difference_as_percent_of_the_mean_size": 23.0, "mean_absolute_difference_in_changes_between_members_as_percent_of_their_mean_size": 19.4}, "r²SCAN+rVV10 against HSE06": {"on_each_member's_sign": {"agree": 5, "disagree": 0}, "on_each_pair's_order": {"agree": 9, "disagree": 0, "too_close_to_tell": 1}, "mean_difference": -0.068, "mean_absolute_difference_as_percent_of_the_mean_size": 21.3, "mean_absolute_difference_in_changes_between_members_as_percent_of_their_mean_size": 20.9}, "RPBE against HSE06": {"on_each_member's_sign": {"agree": 5, "disagree": 0}, "on_each_pair's_order": {"agree": 7, "disagree": 2, "too_close_to_tell": 1}, "mean_difference": 0.018, "mean_absolute_difference_as_percent_of_the_mean_size": 28.7, "mean_absolute_difference_in_changes_between_members_as_percent_of_their_mean_size": 41.3}}}, {"quantity": "the reaction energy between the separated reactants and products, in eV", "methods_and_checks": ["Plane-wave PAW DFT, with waves that fade out about a cutoff of 510 eV and end at 561, the one k-point (¼, ¼, ¼) and 0.01 eV of Gaussian smearing. A learned potential proposed each route, and r²SCAN and HSE06 each relaxed its ends and its elastic band, unless a member's note says otherwise. The other hybrids are single points on HSE06's path, and the other functionals on r²SCAN's. Each member has its own lowest route, so the partner atoms can differ, as well as what the series changes. A route has a start and an end. Each is this route's own local minimum, with the reactants or the products side by side, and their lowest form can lie well under it. A site alone was relaxed once from the clean stack's structure, with no search for lower forms. Against 10 measured activation energies of H₂'s reaction with dangling bonds and of the H's loss, with zero-point terms, HSE06 was 0.35 eV off on average (16% of their size). That missed our marks, but beat predicting no change between like cases. The others' mean misses were: HISS 0.36 eV (17%), r²SCAN 0.39 eV (18%). At the Si and Ge of a channel, its barriers counted from H₂ in the gas were on average 0.33 eV too low (21%), and its energies to free an H atom 0.48 eV too high (18%). Some of the measured barriers count from H₂ dissolved in the oxide, which could move that first error by 0.1 eV (6%) either way. Those are all in Si, SiGe, SiC or SiO₂, and no other material's, passivant's or step's energy was checked."], "members": [{"member": "HCl", "note": "In r²SCAN the H that is given off ends bonded to Ge91 and Ge102, and not as a free atom. In r²SCAN the program warned that an end may lie above its minimum, which would make the barrier from it too low. In r²SCAN the path from the start has to climb at least 0.51 eV out of a well past the top, which is more than its barrier. So no rate is given that way. In r²SCAN the path passes a well of at least 0.55 eV, so it is more than one step, and only one of its tops was climbed. In r²SCAN the path dips at least 0.55 eV under its start on that side of the top, so the barrier from that dip is higher. In r²SCAN the path dips at least 0.15 eV under its end on that side of the top, so the barrier from that dip is higher. The hybrids' values are single points on r²SCAN's path. In r²SCAN another route's end, with the products placed otherwise, lies 0.72 eV under this one's, so the barrier from there is that much higher.", "HSE06": 1.21, "HISS": 1.08, "LC-ωPBE": 1.06, "r²SCAN": 1.09, "r²SCAN+rVV10": 0.86, "RPBE": 1.73}, {"member": "HF", "note": "In HSE06 and r²SCAN the H that is given off ends bonded to Si90, and not as a free atom. In r²SCAN another route's end, with the products placed otherwise, lies 0.38 eV under this one's, so the barrier from there is that much higher.", "HSE06": 1.1, "HISS": 1.02, "LC-ωPBE": 0.91, "r²SCAN": 0.98, "r²SCAN+rVV10": 0.9, "RPBE": 1.3}, {"member": "H₂", "note": "In HSE06 and r²SCAN the H that is given off ends bonded to Si105, and not as a free atom.", "HSE06": 1.27, "HISS": 1.19, "LC-ωPBE": 1.12, "r²SCAN": 1.37, "r²SCAN+rVV10": 1.33, "RPBE": 1.5}], "agreement": {"margin": 0.05, "all methods": {"on_each_member's_sign": {"agree": 3, "disagree": 0}, "on_each_pair's_order": {"agree": 1, "disagree": 1, "too_close_to_tell": 1}}, "HISS against HSE06": {"on_each_member's_sign": {"agree": 3, "disagree": 0}, "on_each_pair's_order": {"agree": 3, "disagree": 0}, "mean_difference": -0.0967, "mean_absolute_difference_as_percent_of_the_mean_size": 8.1, "mean_absolute_difference_in_changes_between_members_as_percent_of_their_mean_size": 29.4}, "LC-ωPBE against HSE06": {"on_each_member's_sign": {"agree": 3, "disagree": 0}, "on_each_pair's_order": {"agree": 3, "disagree": 0}, "mean_difference": -0.163, "mean_absolute_difference_as_percent_of_the_mean_size": 13.7, "mean_absolute_difference_in_changes_between_members_as_percent_of_their_mean_size": 23.5}, "r²SCAN against HSE06": {"on_each_member's_sign": {"agree": 3, "disagree": 0}, "on_each_pair's_order": {"agree": 3, "disagree": 0}, "mean_difference": -0.0467, "mean_absolute_difference_as_percent_of_the_mean_size": 9.5, "mean_absolute_difference_in_changes_between_members_as_percent_of_their_mean_size": 129.4}, "r²SCAN+rVV10 against HSE06": {"on_each_member's_sign": {"agree": 3, "disagree": 0}, "on_each_pair's_order": {"agree": 2, "disagree": 0, "too_close_to_tell": 1}, "mean_difference": -0.163, "mean_absolute_difference_as_percent_of_the_mean_size": 17.0, "mean_absolute_difference_in_changes_between_members_as_percent_of_their_mean_size": 241.2}, "RPBE against HSE06": {"on_each_member's_sign": {"agree": 3, "disagree": 0}, "on_each_pair's_order": {"agree": 2, "disagree": 1}, "mean_difference": 0.317, "mean_absolute_difference_as_percent_of_the_mean_size": 26.5, "mean_absolute_difference_in_changes_between_members_as_percent_of_their_mean_size": 188.2}}}, {"quantity": "the barrier from the start, in eV", "methods_and_checks": ["Plane-wave PAW DFT, with waves that fade out about a cutoff of 510 eV and end at 561, the one k-point (¼, ¼, ¼) and 0.01 eV of Gaussian smearing. A learned potential proposed each route, and r²SCAN and HSE06 each relaxed its ends and its elastic band, unless a member's note says otherwise. The other hybrids are single points on HSE06's path, and the other functionals on r²SCAN's. Each member has its own lowest route, so the partner atoms can differ, as well as what the series changes. A route has a start and an end. Each is this route's own local minimum, with the reactants or the products side by side, and their lowest form can lie well under it. A site alone was relaxed once from the clean stack's structure, with no search for lower forms. Against 10 measured activation energies of H₂'s reaction with dangling bonds and of the H's loss, with zero-point terms, HSE06 was 0.35 eV off on average (16% of their size). That missed our marks, but beat predicting no change between like cases. The others' mean misses were: HISS 0.36 eV (17%), r²SCAN 0.39 eV (18%). At the Si and Ge of a channel, its barriers counted from H₂ in the gas were on average 0.33 eV too low (21%), and its energies to free an H atom 0.48 eV too high (18%). Some of the measured barriers count from H₂ dissolved in the oxide, which could move that first error by 0.1 eV (6%) either way. Those are all in Si, SiGe, SiC or SiO₂, and no other material's, passivant's or step's energy was checked."], "members": [{"member": "HF", "note": "In HSE06 and r²SCAN the H that is given off ends bonded to Si90, and not as a free atom. In r²SCAN another route's end, with the products placed otherwise, lies 0.38 eV under this one's, so the barrier from there is that much higher.", "HSE06": 1.33, "HISS": 1.53, "LC-ωPBE": 1.62, "r²SCAN": 1.21, "r²SCAN+rVV10": 1.2, "RPBE": 1.15}, {"member": "H₂", "note": "In HSE06 and r²SCAN the H that is given off ends bonded to Si105, and not as a free atom.", "HSE06": 1.39, "HISS": 1.35, "LC-ωPBE": 1.31, "r²SCAN": 1.37, "r²SCAN+rVV10": 1.36, "RPBE": 1.59}, {"member": "H₂O", "note": "In HSE06 and r²SCAN the H that is given off ends bonded to Si90, and not as a free atom. In r²SCAN another route's end, with the products placed otherwise, lies 0.32 eV under this one's, so the barrier from there is that much higher.", "HSE06": 1.04, "HISS": 1.23, "LC-ωPBE": 1.25, "r²SCAN": 0.94, "r²SCAN+rVV10": 0.92, "RPBE": 0.87}, {"member": "H₂S", "note": "In HSE06 and r²SCAN the H that is given off ends bonded to Si90, and not as a free atom. In r²SCAN the top is that of the reactants' approach, and S213–H215 breaks between later images, so no rates are given. An H lies between its bonds at only one of HSE06's and r²SCAN's tops. So r²SCAN's zero-point terms may not suit the hybrids' barriers, and neither the hybrids' rates nor an isotope ratio is given.", "HSE06": 0.66, "HISS": 0.84, "LC-ωPBE": 1.08, "r²SCAN": 0.66, "r²SCAN+rVV10": 0.66, "RPBE": 0.61}], "agreement": {"margin": 0.05, "all methods": {"on_each_member's_sign": {"agree": 4, "disagree": 0}, "on_each_pair's_order": {"agree": 5, "disagree": 1}}, "HISS against HSE06": {"on_each_member's_sign": {"agree": 4, "disagree": 0}, "on_each_pair's_order": {"agree": 5, "disagree": 1}, "mean_difference": 0.133, "mean_absolute_difference_as_percent_of_the_mean_size": 13.8, "mean_absolute_difference_in_changes_between_members_as_percent_of_their_mean_size": 29.4}, "LC-ωPBE against HSE06": {"on_each_member's_sign": {"agree": 4, "disagree": 0}, "on_each_pair's_order": {"agree": 5, "disagree": 1}, "mean_difference": 0.21, "mean_absolute_difference_as_percent_of_the_mean_size": 22.6, "mean_absolute_difference_in_changes_between_members_as_percent_of_their_mean_size": 63.7}, "r²SCAN against HSE06": {"on_each_member's_sign": {"agree": 4, "disagree": 0}, "on_each_pair's_order": {"agree": 6, "disagree": 0}, "mean_difference": -0.06, "mean_absolute_difference_as_percent_of_the_mean_size": 5.4, "mean_absolute_difference_in_changes_between_members_as_percent_of_their_mean_size": 17.7}, "r²SCAN+rVV10 against HSE06": {"on_each_member's_sign": {"agree": 4, "disagree": 0}, "on_each_pair's_order": {"agree": 6, "disagree": 0}, "mean_difference": -0.07, "mean_absolute_difference_as_percent_of_the_mean_size": 6.3, "mean_absolute_difference_in_changes_between_members_as_percent_of_their_mean_size": 19.4}, "RPBE against HSE06": {"on_each_member's_sign": {"agree": 4, "disagree": 0}, "on_each_pair's_order": {"agree": 6, "disagree": 0}, "mean_difference": -0.05, "mean_absolute_difference_as_percent_of_the_mean_size": 13.6, "mean_absolute_difference_in_changes_between_members_as_percent_of_their_mean_size": 50.8}}}, {"quantity": "the reverse barrier, in eV", "methods_and_checks": ["Plane-wave PAW DFT, with waves that fade out about a cutoff of 510 eV and end at 561, the one k-point (¼, ¼, ¼) and 0.01 eV of Gaussian smearing. A learned potential proposed each route, and r²SCAN and HSE06 each relaxed its ends and its elastic band, unless a member's note says otherwise. The other hybrids are single points on HSE06's path, and the other functionals on r²SCAN's. Each member has its own lowest route, so the partner atoms can differ, as well as what the series changes. A route has a start and an end. Each is this route's own local minimum, with the reactants or the products side by side, and their lowest form can lie well under it. A site alone was relaxed once from the clean stack's structure, with no search for lower forms. Against 10 measured activation energies of H₂'s reaction with dangling bonds and of the H's loss, with zero-point terms, HSE06 was 0.35 eV off on average (16% of their size). That missed our marks, but beat predicting no change between like cases. The others' mean misses were: HISS 0.36 eV (17%), r²SCAN 0.39 eV (18%). At the Si and Ge of a channel, its barriers counted from H₂ in the gas were on average 0.33 eV too low (21%), and its energies to free an H atom 0.48 eV too high (18%). Some of the measured barriers count from H₂ dissolved in the oxide, which could move that first error by 0.1 eV (6%) either way. Those are all in Si, SiGe, SiC or SiO₂, and no other material's, passivant's or step's energy was checked."], "members": [{"member": "HF", "note": "In HSE06 and r²SCAN the H that is given off ends bonded to Si90, and not as a free atom. In r²SCAN another route's end, with the products placed otherwise, lies 0.38 eV under this one's, so the barrier from there is that much higher.", "HSE06": 0.92, "HISS": 1.05, "LC-ωPBE": 1.17, "r²SCAN": 0.95, "r²SCAN+rVV10": 0.93, "RPBE": 0.83}, {"member": "H₂", "note": "In HSE06 and r²SCAN the H that is given off ends bonded to Si105, and not as a free atom.", "HSE06": 1.23, "HISS": 1.26, "LC-ωPBE": 1.25, "r²SCAN": 1.2, "r²SCAN+rVV10": 1.17, "RPBE": 1.21}, {"member": "H₂O", "note": "In HSE06 and r²SCAN the H that is given off ends bonded to Si90, and not as a free atom. In r²SCAN another route's end, with the products placed otherwise, lies 0.32 eV under this one's, so the barrier from there is that much higher.", "HSE06": 0.42, "HISS": 0.52, "LC-ωPBE": 0.56, "r²SCAN": 0.44, "r²SCAN+rVV10": 0.43, "RPBE": 0.36}, {"member": "H₂S", "note": "In HSE06 and r²SCAN the H that is given off ends bonded to Si90, and not as a free atom. In r²SCAN the top is that of the reactants' approach, and S213–H215 breaks between later images, so no rates are given. An H lies between its bonds at only one of HSE06's and r²SCAN's tops. So r²SCAN's zero-point terms may not suit the hybrids' barriers, and neither the hybrids' rates nor an isotope ratio is given.", "HSE06": 0.34, "HISS": 0.45, "LC-ωPBE": 0.61, "r²SCAN": 0.37, "r²SCAN+rVV10": 0.36, "RPBE": 0.28}, {"member": "NH₃", "note": "In HSE06 and r²SCAN the step between the relaxed ends differs from its name, as Ge102–N213 is bonded at both ends. In HSE06 and r²SCAN the H that is given off ends bonded to Si90, and not as a free atom.", "HSE06": 0.1, "HISS": 0.18, "LC-ωPBE": 0.22, "r²SCAN": 0.09, "r²SCAN+rVV10": 0.09, "RPBE": 0.03}], "agreement": {"margin": 0.05, "all methods": {"on_each_member's_sign": {"agree": 4, "disagree": 0, "too_close_to_tell": 1}, "on_each_pair's_order": {"agree": 9, "disagree": 0, "too_close_to_tell": 1}}, "HISS against HSE06": {"on_each_member's_sign": {"agree": 5, "disagree": 0}, "on_each_pair's_order": {"agree": 10, "disagree": 0}, "mean_difference": 0.09, "mean_absolute_difference_as_percent_of_the_mean_size": 15.0, "mean_absolute_difference_in_changes_between_members_as_percent_of_their_mean_size": 8.1}, "LC-ωPBE against HSE06": {"on_each_member's_sign": {"agree": 5, "disagree": 0}, "on_each_pair's_order": {"agree": 9, "disagree": 0, "too_close_to_tell": 1}, "mean_difference": 0.16, "mean_absolute_difference_as_percent_of_the_mean_size": 26.6, "mean_absolute_difference_in_changes_between_members_as_percent_of_their_mean_size": 22.2}, "r²SCAN against HSE06": {"on_each_member's_sign": {"agree": 5, "disagree": 0}, "on_each_pair's_order": {"agree": 10, "disagree": 0}, "mean_difference": 0.008, "mean_absolute_difference_as_percent_of_the_mean_size": 4.0, "mean_absolute_difference_in_changes_between_members_as_percent_of_their_mean_size": 5.6}, "r²SCAN+rVV10 against HSE06": {"on_each_member's_sign": {"agree": 5, "disagree": 0}, "on_each_pair's_order": {"agree": 10, "disagree": 0}, "mean_difference": -0.006, "mean_absolute_difference_as_percent_of_the_mean_size": 3.7, "mean_absolute_difference_in_changes_between_members_as_percent_of_their_mean_size": 6.3}, "RPBE against HSE06": {"on_each_member's_sign": {"agree": 4, "disagree": 0, "too_close_to_tell": 1}, "on_each_pair's_order": {"agree": 10, "disagree": 0}, "mean_difference": -0.06, "mean_absolute_difference_as_percent_of_the_mean_size": 10.0, "mean_absolute_difference_in_changes_between_members_as_percent_of_their_mean_size": 5.3}}}, {"quantity": "the top's height over the separated reactants, with the site neutral, any molecule in the gas and any carrier at the band edge of Si₀.₅Ge₀.₅, in eV", "methods_and_checks": ["Plane-wave PAW DFT, with waves that fade out about a cutoff of 510 eV and end at 561, the one k-point (¼, ¼, ¼) and 0.01 eV of Gaussian smearing. A learned potential proposed each route, and r²SCAN and HSE06 each relaxed its ends and its elastic band, unless a member's note says otherwise. The other hybrids are single points on HSE06's path, and the other functionals on r²SCAN's. Each member has its own lowest route, so the partner atoms can differ, as well as what the series changes. A route has a start and an end. Each is this route's own local minimum, with the reactants or the products side by side, and their lowest form can lie well under it. A site alone was relaxed once from the clean stack's structure, with no search for lower forms. Against 10 measured activation energies of H₂'s reaction with dangling bonds and of the H's loss, with zero-point terms, HSE06 was 0.35 eV off on average (16% of their size). That missed our marks, but beat predicting no change between like cases. The others' mean misses were: HISS 0.36 eV (17%), r²SCAN 0.39 eV (18%). At the Si and Ge of a channel, its barriers counted from H₂ in the gas were on average 0.33 eV too low (21%), and its energies to free an H atom 0.48 eV too high (18%). Some of the measured barriers count from H₂ dissolved in the oxide, which could move that first error by 0.1 eV (6%) either way. Those are all in Si, SiGe, SiC or SiO₂, and no other material's, passivant's or step's energy was checked."], "members": [{"member": "HF", "note": "In HSE06 and r²SCAN the H that is given off ends bonded to Si90, and not as a free atom. In r²SCAN another route's end, with the products placed otherwise, lies 0.38 eV under this one's, so the barrier from there is that much higher.", "HSE06": 1.25, "HISS": 1.4, "LC-ωPBE": 1.54, "r²SCAN": 0.97, "r²SCAN+rVV10": 0.81, "RPBE": 1.32}, {"member": "H₂", "note": "In HSE06 and r²SCAN the H that is given off ends bonded to Si105, and not as a free atom.", "HSE06": 1.45, "HISS": 1.38, "LC-ωPBE": 1.36, "r²SCAN": 1.37, "r²SCAN+rVV10": 1.26, "RPBE": 1.79}, {"member": "H₂O", "note": "In HSE06 and r²SCAN the H that is given off ends bonded to Si90, and not as a free atom. In r²SCAN another route's end, with the products placed otherwise, lies 0.32 eV under this one's, so the barrier from there is that much higher.", "HSE06": 1.08, "HISS": 1.2, "LC-ωPBE": 1.27, "r²SCAN": 0.78, "r²SCAN+rVV10": 0.58, "RPBE": 1.29}, {"member": "H₂S", "note": "In HSE06 and r²SCAN the H that is given off ends bonded to Si90, and not as a free atom. In r²SCAN the top is that of the reactants' approach, and S213–H215 breaks between later images, so no rates are given. An H lies between its bonds at only one of HSE06's and r²SCAN's tops. So r²SCAN's zero-point terms may not suit the hybrids' barriers, and neither the hybrids' rates nor an isotope ratio is given.", "HSE06": 1.22, "HISS": 1.3, "LC-ωPBE": 1.56, "r²SCAN": 0.95, "r²SCAN+rVV10": 0.6, "RPBE": 1.74}, {"member": "NH₃", "note": "In HSE06 and r²SCAN the step between the relaxed ends differs from its name, as Ge102–N213 is bonded at both ends. In HSE06 and r²SCAN the H that is given off ends bonded to Si90, and not as a free atom.", "HSE06": 1.15, "HISS": 1.24, "LC-ωPBE": 1.3, "r²SCAN": 0.84, "r²SCAN+rVV10": 0.59, "RPBE": 1.47}], "agreement": {"margin": 0.05, "all methods": {"on_each_member's_sign": {"agree": 5, "disagree": 0}, "on_each_pair's_order": {"agree": 2, "disagree": 4, "too_close_to_tell": 4}}, "HISS against HSE06": {"on_each_member's_sign": {"agree": 5, "disagree": 0}, "on_each_pair's_order": {"agree": 7, "disagree": 0, "too_close_to_tell": 3}, "mean_difference": 0.074, "mean_absolute_difference_as_percent_of_the_mean_size": 8.3, "mean_absolute_difference_in_changes_between_members_as_percent_of_their_mean_size": 57.1}, "LC-ωPBE against HSE06": {"on_each_member's_sign": {"agree": 5, "disagree": 0}, "on_each_pair's_order": {"agree": 6, "disagree": 2, "too_close_to_tell": 2}, "mean_difference": 0.176, "mean_absolute_difference_as_percent_of_the_mean_size": 17.2, "mean_absolute_difference_in_changes_between_members_as_percent_of_their_mean_size": 119.0}, "r²SCAN against HSE06": {"on_each_member's_sign": {"agree": 5, "disagree": 0}, "on_each_pair's_order": {"agree": 9, "disagree": 0, "too_close_to_tell": 1}, "mean_difference": -0.248, "mean_absolute_difference_as_percent_of_the_mean_size": 20.2, "mean_absolute_difference_in_changes_between_members_as_percent_of_their_mean_size": 58.3}, "r²SCAN+rVV10 against HSE06": {"on_each_member's_sign": {"agree": 5, "disagree": 0}, "on_each_pair's_order": {"agree": 6, "disagree": 0, "too_close_to_tell": 4}, "mean_difference": -0.462, "mean_absolute_difference_as_percent_of_the_mean_size": 37.6, "mean_absolute_difference_in_changes_between_members_as_percent_of_their_mean_size": 116.7}, "RPBE against HSE06": {"on_each_member's_sign": {"agree": 5, "disagree": 0}, "on_each_pair's_order": {"agree": 6, "disagree": 1, "too_close_to_tell": 3}, "mean_difference": 0.292, "mean_absolute_difference_as_percent_of_the_mean_size": 23.7, "mean_absolute_difference_in_changes_between_members_as_percent_of_their_mean_size": 122.6}}}]}